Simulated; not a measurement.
{"material": "P6₃/mmc Os(0001) on Fm-3m Ni(111)", "family": "joints between two conductors", "design": {"substrate": "Ni", "film": "Os", "fit": 1}, "method": "One abrupt interface between two stoichiometric slabs in vacuum, at 0 K, with the film strained to the substrate. Indices are on the axes of each space group's standard setting. Each crystal was relaxed beforehand in r²SCAN+rVV10 in VASP. The learned potential PET-MAD ranked its faces and endings, and with D3 chose the arrangement, and but for magnetic metals and some other magnets set the film's thinning and inner displacements and each slab's far face, which DFT holds as they are. r²SCAN+rVV10 in our DFT code (PAW, 480 eV, dipole correction) relaxed up to 6 Å on each side of the interface, and the same atoms of each slab alone, for up to three pairs of endings. The values are those of the pair with the highest work of separation less the cost of its two cuts, which is the potential's less what the bare slabs gain in DFT.", "check_against_measurements": {"summary": "The works were compared with published values for 30 pairs. The 6 pairs of solid elements, whose values rest on estimated surface energies, were 0.27 J/m² off (root mean square), but the 24 of a metal on a carbide, nitride or boride, mostly measured as liquid drops and then raised by 28% (the median by which the solid metals' calculated surface energies exceed their liquids' measured surface tensions), were 1.3 J/m² too high on average, and their differences hardly beat predicting none (1.15 against 1.26 J/m²). The work functions of 41 faces, nearly all of elements, were 0.31 eV off, and 0.11 eV too low on average. Works between other compounds, and the distance, are unchecked. About a fifth of the library was added after this comparison: most of its magnets, ordered alloys and semimetals, every crystal of over 24 atoms, and those with Pr, Nd or a noble gas.", "properties": {"work of separation": {"bar": "missed, with an error in a change of 1.18 J/m², against a bar of 0.45 and 1.44 for predicting no change", "least_change_taken_as_resolved": "1.45 J/m²"}, "contact potential": {"bar": "missed, with an error in a change of 0.41 eV, against a bar of 0.30 and 0.82 for predicting no change", "least_change_taken_as_resolved": "0.45 eV"}}}, "warnings": ["Nothing tests how far the two crystals would react in time, or whether this interface could be grown. Other faces, endings or oxygen contents can give very different values."], "substrate": {"formula": "Ni", "space_group": "Fm-3m", "lattice_lengths_A": [3.469, 3.469, 3.469], "face": "(111)", "cells_in_the_ending": 1, "outer_planes_before_relaxing": "Ni, Ni at 2.0 Å", "bare_work_function_eV": 4.98}, "film": {"formula": "Os", "space_group": "P6_3/mmc", "lattice_lengths_A": [2.728, 2.728, 4.315], "face": "(0001)", "cells_in_the_ending": 1, "outer_planes_before_relaxing": "Os, Os at 2.2 Å", "note": "The lattice lengths are the unstrained crystal's, and the bare levels the strained film's.", "bare_work_function_eV": 5.34}, "fit": "3 cells of Os(0001) on 4 of Ni(111), with [01-10] along [10-1], in 20.8 Å² and 42 atoms; the film is strained by +3.8% and +3.8% in the plane and −1.6% along its normal", "values": {"work_of_separation_J_per_m2": 5.03, "shortest_distance_across_A": 2.42, "contact_potential_eV": 0.36}, "standard_errors": {}, "definitions": {"work_of_separation_J_per_m2": "The energy to part the interface into two relaxed slabs, with the film still strained.", "shortest_distance_across_A": "The shortest distance between an atom of the substrate and one of the film.", "contact_potential_eV": "The film's work function less the substrate's, on the bare faces that join."}, "search": ["the learned potential PET-MAD, with D3's dispersion, relaxed 32 placings, and has a work of separation of 5.49 J/m² for this one", "Os ends, before relaxing and in one cell of its face, in Os, Os at 2.2 Å", "in the search, ferromagnetic Ni kept its bulk's structure throughout"], "other_endings": [], "bonding": "shortest distance across 2.42 Å (Os–Ni, the film's atom first); contacts within 1.17 times their covalent radii and 0.7 Å of both atoms' shortest: Os–Ni 57.6 per nm² at 2.42–3.05 Å", "structure": {"cell_A": [[4.906, 0.0, 0.0], [-2.453, 4.249, 0.0], [0.0, 0.0, 35.84]], "symbols": "Ni Ni Ni Ni Ni Ni Ni Ni Ni Ni Ni Ni Ni Ni Ni Ni Ni Ni Ni Ni Ni Ni Ni Ni Os Os Os Os Os Os Os Os Os Os Os Os Os Os Os Os Os Os", "substrate_atoms": 24, "positions_from_the_learned_potential_A": [[1.23, 0.71, 6.57], [0.0, 1.42, 8.58], [0.0, 0.0, 10.58], [1.23, 0.71, 12.58], [-0.0, 1.42, 14.59], [0.0, 0.0, 16.59], [-0.0, 2.83, 6.57], [-1.23, 3.54, 8.58], [-1.23, 2.12, 10.58], [-0.0, 2.83, 12.58], [-1.23, 3.54, 14.59], [-1.23, 2.12, 16.59], [3.68, 0.71, 6.57], [2.45, 1.42, 8.58], [2.45, -0.0, 10.58], [3.68, 0.71, 12.58], [2.45, 1.42, 14.59], [2.45, -0.0, 16.59], [2.45, 2.83, 6.57], [1.23, 3.54, 8.58], [1.23, 2.12, 10.58], [2.45, 2.83, 12.58], [1.23, 3.54, 14.59], [1.23, 2.12, 16.59], [-0.82, 4.25, 29.27], [0.81, 1.41, 27.23], [-0.82, 4.25, 25.09], [0.81, 1.41, 22.97], [-0.81, 4.25, 20.83], [0.77, 1.34, 18.76], [4.08, 1.41, 29.27], [3.27, 2.83, 27.23], [4.08, 1.41, 25.09], [3.26, 2.83, 22.97], [4.07, 1.43, 20.83], [3.22, 2.9, 18.76], [1.63, 2.83, 29.27], [0.81, 4.25, 27.23], [1.63, 2.83, 25.09], [0.81, 4.25, 22.97], [1.62, 2.81, 20.83], [0.89, 4.25, 18.76]], "relaxed_positions_A": [[1.23, 0.71, 6.57], [0.0, 1.42, 8.58], [0.0, 0.0, 10.58], [1.23, 0.7, 12.58], [0.02, 1.41, 14.58], [-0.01, 0.0, 16.63], [0.0, 2.83, 6.57], [-1.23, 3.54, 8.58], [-1.23, 2.12, 10.58], [-0.0, 2.83, 12.58], [-1.25, 3.52, 14.58], [-1.19, 2.06, 16.57], [3.68, 0.71, 6.57], [2.45, 1.42, 8.58], [2.45, 0.0, 10.58], [3.68, 0.71, 12.58], [2.45, 1.42, 14.58], [2.36, 0.01, 16.58], [2.45, 2.83, 6.57], [1.23, 3.54, 8.58], [1.23, 2.12, 10.58], [2.44, 2.83, 12.58], [1.21, 3.57, 14.58], [1.26, 2.2, 16.58], [-0.82, 4.24, 29.26], [0.81, 1.41, 27.23], [-0.82, 4.24, 25.09], [0.81, 1.41, 22.95], [-0.81, 4.24, 20.85], [0.77, 1.34, 18.79], [4.08, 1.41, 29.26], [3.26, 2.83, 27.23], [4.08, 1.41, 25.09], [3.26, 2.83, 22.95], [4.07, 1.42, 20.85], [3.23, 2.9, 18.79], [1.63, 2.83, 29.26], [0.81, 4.24, 27.23], [1.63, 2.83, 25.09], [0.81, 4.24, 22.95], [1.62, 2.81, 20.85], [0.89, 4.24, 18.79]], "largest_force_eV_per_A": 0.034}, "run_times": ["structure search with the learned potential PET-MAD and D3 (42 atoms): 71 s on 16 vCPUs (AMD EPYC).", "r²SCAN+rVV10 relaxation of a slab in our DFT code, 3 runs (18 to 42 atoms): 38 to 324 s each on 16 vCPUs (Intel Xeon).", "r²SCAN+rVV10 single point of a slab in our DFT code, 3 runs (18 to 42 atoms): 18 to 297 s each on 16 vCPUs (AMD EPYC)."]}